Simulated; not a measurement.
{"formula": "Pb2HoAl3O8", "space_group": "Pn-3m", "property": "band gap under pressure", "method": {"name": "r²SCAN, from cells of slightly less and more volume with the shape and atoms relaxed, at 0 K", "program": "our DFT code", "known_error": "In our tests of r²SCAN on nine mostly stiff crystals without moments, the gap's dE/d ln V was on average 1.0 eV from the measured one and its dE/dP 7 meV per GPa, though a soft crystal's error per GPa can be many times that; none of those tests used our PAW files with 4f in the core."}, "notes": ["The slopes leave out spin–orbit coupling, which can change them.", "The remaining notes are on the crystal's structure and ground state.", "Ho is calculated as trivalent, with its 4f electrons held in the core, so their moment and levels are left out. Its PAW file is pslibrary's, regenerated with an added f projector that was set by agreement with VASP.", "The gap in r²SCAN is usually too narrow, but the 4f levels that are left out, above all Pr's and Tb's, can really lie inside a wide gap, and make the real one narrower still.", "With spin–orbit coupling a gap in r²SCAN is usually too narrow, so it needn't be nearer the real one than the gap without."], "caution": "Some of these results are doubtful; see the notes after them.", "structure": {"origin_choice": 2, "cell": {"a": 9.429}, "sites": [["Pb", "8e", 0.3841, 0.3841, 0.3841], ["Ho", "4b", 0, 0, 0], ["Al", "12f", 0.5, 0.25, 0.75], ["O", "8e", 0.1375, 0.1375, 0.1375], ["O", "24k", 0.0908, 0.0908, 0.7654]], "relaxed_in": "r²SCAN", "starting_structure": "a measured one from the Crystallography Open Database"}, "values": {"gap_slope_with_pressure_meV_per_GPa": null, "gap_slope_with_log_volume_eV": null, "least_direct_gap_slope_with_log_volume_eV": null, "hydrostatic_bulk_modulus_GPa": 110}, "ground_state": {"method": "r²SCAN", "program": "Our DFT code, and our DFT code for spin–orbit coupling", "energy_above_hull_meV_per_atom": 43, "band_gap_eV": 3.38, "band_gap_with_spin_orbit_eV": 2.87, "magnetic_order_without_4f_moments": "none"}, "notes_on_the_results": {"notes": ["With 2% less and more volume (steps of 0.02 in ln V), and the shape and atoms relaxed, the pressure changes by +2.28 and −2.12 GPa, which is a bulk modulus of 110 GPa.", "The r²SCAN gap changes by −30 meV when squeezed and by +21 meV when stretched. Those make no single slope. The squeezed side alone gives a dE/d ln V of 1.50 eV and the stretched side 1.04, and neither counts as a result.", "The least direct gap changes by +14 meV when squeezed and by −35 meV when stretched. Those make no single slope. The squeezed side alone gives a dE/d ln V of −0.71 eV and the stretched side −1.75, and neither counts as a result.", "The remaining notes are on the crystal's structure and ground state.", "The earlier builds can't add it with PAW files that hold 4f electrons in the core. The two runs' gaps are 2.87 eV with the coupling and 3.37 eV without it, and the gap that is given adds that change to the ground state's own."]}, "run_times": {"this_property": ["Our DFT code, r²SCAN relaxation in a fixed cell, 3 runs (56 atoms, 54 k-points): from 23 s (1 step) to 35 s (4 steps) on 16 vCPUs (AMD EPYC), summing to 92 s.", "Our DFT code, r²SCAN single point with band energies, 3 runs (56 atoms, 3×3×3 k-mesh, bands at 21 k-points): 18 to 26 s each on 16 vCPUs (AMD EPYC), summing to 64 s.", "Together these used 42 vCPU-minutes."]}}